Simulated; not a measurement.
{"formula": "C11H15ClN4O", "space_group": "P-1", "property": "Bader charges", "method": {"name": "r²SCAN+rVV10, with Bader's analysis of the density", "program": "our DFT code", "known_error": "In our tests on over 100 crystals, our DFT code's and VASP's mean charges of an element differed by 0.01 e in the median, and by about 0.3 e at most, in perchlorates, where our DFT code's match a calculation with all the electrons."}, "notes": ["Sites are numbered by element in the order of the structure's list, and are given only where an element's atoms differ by 0.05 e or more.", "A Bader charge is not an oxidation state: in a salt it's usually smaller, and in an alloy it also counts how the atoms share the space.", "Our own script averages the atoms' charges, and gives any maximum of the density on a bond between two like atoms of a non-metal or metalloid to those atoms.", "The remaining notes are on the crystal's structure and ground state.", "In a crystal of molecules, the gap in r²SCAN+rVV10 was typically 35 to 45% narrower than by G₀W₀ in our tests."], "caution": "The crystal's structure or ground state is in some doubt; see the notes after the results.", "values": {"mean_charges_e": {"C": 0.46, "H": 0.1, "O": -1.19, "N": -1.31, "Cl": -0.23}, "charges_of_unlike_sites_e": {"C1": 0.01, "C2": 0.02, "C3": 0.02, "C4": 0.97, "C5": 1.71, "C6": 0.39, "C7": 0.02, "C8": 1.19, "C9": 0.01, "C10": 0.02, "C11": 0.74, "H1": 0.51, "H2": 0.02, "H3": 0.0, "H4": 0.45, "H5": -0.01, "H6": -0.03, "H7": 0.01, "H8": 0.5, "H9": 0.04, "H10": 0.0, "H11": 0.03, "H12": 0.03, "H13": 0.02, "H14": 0.0, "H15": -0.01}, "mean_basin_volumes_Å3": {"C": 7.5, "H": 6.1, "O": 17.7, "N": 15.5, "Cl": 29.3}}, "structure": {"cell": {"a": 5.782, "b": 10.881, "c": 10.066, "alpha": 106.25, "beta": 101.37, "gamma": 97.21}, "sites": [["C", "2i", -0.0388, 0.4068, 0.1313], ["C", "2i", -0.0473, 0.2954, -0.0022], ["C", "2i", 0.1171, 0.2033, 0.0324], ["C", "2i", 0.1848, 0.7572, 0.5995], ["C", "2i", 0.275, 0.1803, 0.6034], ["C", "2i", 0.2176, 0.481, 0.2036], ["C", "2i", 0.3735, 0.7778, 0.5304], ["C", "2i", 0.3848, 0.689, 0.3955], ["C", "2i", 0.3825, 0.3884, 0.2369], ["C", "2i", 0.3737, 0.2789, 0.1015], ["C", "2i", 0.4356, 0.1157, 0.4139], ["H", "2i", 0.0277, 0.9298, 0.3813], ["H", "2i", 0.1079, 0.6329, 0.7926], ["H", "2i", 0.1541, 0.5261, 0.8937], ["H", "2i", 0.0969, 0.217, 0.7589], ["H", "2i", 0.0523, 0.158, 0.1063], ["H", "2i", 0.0104, 0.3371, 0.9194], ["H", "2i", 0.2326, 0.7563, 0.0513], ["H", "2i", 0.0937, 0.5664, 0.3905], ["H", "2i", 0.1937, 0.8348, 0.6994], ["H", "2i", 0.1115, 0.1234, 0.9366], ["H", "2i", 0.3201, 0.3476, 0.3143], ["H", "2i", 0.2875, 0.5296, 0.134], ["H", "2i", 0.4349, 0.5558, 0.7128], ["H", "2i", 0.5068, 0.7866, 0.8748], ["H", "2i", 0.5602, 0.6796, 0.9749], ["O", "2i", 0.0182, 0.6618, 0.5556], ["N", "2i", 0.1008, 0.1533, 0.6657], ["N", "2i", 0.2151, 0.5821, 0.333], ["N", "2i", 0.2626, 0.0913, 0.4743], ["N", "2i", 0.4409, 0.2882, 0.6692], ["Cl", "2i", 0.4108, 1.0014, 0.248]], "relaxed_in": "r²SCAN+rVV10", "starting_structure": "a measured one from the Crystallography Open Database"}, "ground_state": {"method": "r²SCAN+rVV10", "program": "our DFT code", "energy_above_hull_meV_per_atom": 182, "magnetic_order": "none"}, "notes_on_the_results": {"notes": ["The basins leave out 3% of the cell, where the density is under 0.001 electrons per bohr³.", "The remaining notes are on the crystal's structure and ground state.", "The crystal's relaxation moved far from the starting structure.", "Its cell's c ends 7% shorter than in the measured structure from which it began. The calculation leaves out thermal and zero-point expansion."]}, "run_times": {"this_property": ["Our DFT code, r²SCAN+rVV10 single point with Bader charges (64 atoms, 72 k-points): 27 s on 16 vCPUs (AMD EPYC)."]}}